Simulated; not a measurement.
{"formula": "AcHgIO6", "space_group": "P312", "property": "phonon spectrum", "method": {"name": "harmonic phonons by finite displacements in r²SCAN", "program": "Our DFT code for the forces and phonopy 4.13 for the interpolation, with our own scripts for the force constants and sums", "known_error": "In our tests of r²SCAN, 11 of 136 crystals with a measured structure had an imaginary mode, and in 7 crystals whose lowest mode was at 20i to 73i cm⁻¹, VASP's lay within 9 cm⁻¹ of it."}, "notes": ["The force constants are from frozen waves at 4 distinct wavevectors, on a superlattice that is at least 10 Å across.", "The LO–TO splitting is from Born charges and ε∞ found by perturbation theory in our DFT code with r²SCAN.", "The optical frequencies at Γ are without the shift of the longitudinal modes.", "The zone's boundary is listed only where a wave doubles the cell.", "The dispersion's lines are in the reciprocal axes of the conventional cell, and run from Γ up to the wave that doubles the primitive cell. A point with * is interpolated, which is least sure for the lowest branches, and can make a real mode imaginary. At ζ = 0 the longitudinal modes have their shift for that direction.", "A negative frequency is an imaginary one.", "The vibrations are calculated without spin–orbit coupling, which can shift them with such heavy atoms.", "The remaining notes are on the crystal's structure and ground state.", "The gap in r²SCAN is typically 20 to 30% too narrow, by our tests."], "caution": "Some of these results are doubtful; see the notes after them.", "values": {"has_imaginary_modes": true, "most_imaginary_frequency_cm-1": -31, "most_imaginary_at": "Γ", "highest_frequency_cm-1": 711, "optical_frequencies_at_gamma_cm-1": [-31, 84, 101, 101, 106, 106, 191, 191, 212, 289, 289, 346, 388, 388, 409, 453, 453, 483, 576, 576, 608, 620, 620, 708], "highest_longitudinal_frequency_at_gamma_cm-1": 711, "frequencies_at_zone_boundary_cm-1": {"L": [-20, 41, 71, 80, 82, 86, 107, 142, 142, 165, 174, 199, 296, 307, 308, 396, 406, 426, 439, 455, 516, 580, 609, 621, 630, 666, 703], "M": [-18, 37, 50, 71, 78, 87, 118, 133, 146, 150, 182, 199, 304, 317, 324, 400, 401, 422, 449, 453, 516, 577, 609, 610, 618, 693, 709], "A": [38, 64, 64, 82, 82, 99, 107, 107, 130, 191, 191, 247, 269, 269, 323, 385, 385, 458, 458, 464, 477, 586, 586, 615, 615, 703, 708]}, "dispersion_cm-1": {"(ζ, 0, 0)": {"ζ = 0": [-31, 0, 0, 0, 84, 101, 101, 106, 126, 191, 212, 222, 289, 296, 346, 388, 407, 409, 453, 483, 501, 576, 580, 608, 620, 708, 711], "ζ = 1/4*": [-29, 28, 40, 75, 80, 93, 93, 120, 130, 179, 200, 207, 303, 306, 329, 393, 406, 414, 451, 466, 512, 578, 594, 602, 624, 703, 709], "ζ = 1/2": [-18, 37, 50, 71, 78, 87, 118, 133, 146, 150, 182, 199, 304, 317, 324, 400, 401, 422, 449, 453, 516, 577, 609, 610, 618, 693, 709]}, "(ζ, ζ, 0)": {"ζ = 0": [-31, 0, 0, 0, 84, 101, 101, 106, 126, 191, 212, 222, 289, 296, 346, 388, 407, 409, 453, 483, 501, 576, 580, 608, 620, 708, 711], "ζ = 1/3*": [-9, 35, 61, 66, 80, 89, 127, 131, 144, 154, 183, 189, 303, 321, 323, 401, 403, 423, 445, 448, 518, 584, 592, 607, 647, 684, 705], "ζ = 1/2": [-18, 37, 50, 71, 78, 87, 118, 133, 146, 150, 182, 199, 304, 317, 324, 400, 401, 422, 449, 453, 516, 577, 609, 610, 618, 693, 709]}, "(0, 0, ζ)": {"ζ = 0": [0, 0, 0, 12, 101, 101, 106, 106, 107, 191, 191, 241, 289, 289, 346, 388, 388, 453, 453, 453, 483, 576, 576, 620, 620, 704, 708], "ζ = 1/4*": [30, 36, 41, 66, 90, 97, 105, 110, 122, 190, 192, 243, 277, 280, 336, 382, 390, 452, 458, 458, 481, 574, 588, 611, 623, 704, 708], "ζ = 1/2": [38, 64, 64, 82, 82, 99, 107, 107, 130, 191, 191, 247, 269, 269, 323, 385, 385, 458, 458, 464, 477, 586, 586, 615, 615, 703, 708]}}, "density_of_states": {"bin_width_cm-1": 40, "percent_of_modes": [4, 11, 10, 7, 9, 2, 0, 9, 2, 4, 7, 7, 4, 0, 6, 9, 1, 6], "percent_imaginary": 1.3}, "mean_frequency_cm-1": null, "zero_point_energy_meV_per_atom": null, "vibrational_entropy_J_per_K_mol_atoms": null, "isochoric_heat_capacity_J_per_K_mol_atoms": null}, "structure": {"cell": {"a": 5.644, "c": 5.122}, "sites": [["Hg", "1a", 0, 0, 0], ["Ac", "1d", "1/3", "2/3", 0.5], ["I", "1e", "2/3", "1/3", 0], ["O", "6l", 0.3943, 0.0591, 0.7873]], "relaxed_in": "r²SCAN", "starting_structure": "a calculated one from the Alexandria database"}, "ground_state": {"method": "r²SCAN", "program": "our DFT code", "energy_above_hull_meV_per_atom": 0, "magnetic_order": "none"}, "notes_on_the_results": {"notes": ["There are imaginary modes at 3 of the 4 wavevectors that were calculated. The lowest calculated mode is 31i cm⁻¹ at Γ. It has 41% of its kinetic energy on Hg, 32% on O and 26% on I, and moves the atoms mostly along c. O moves furthest. So the crystal would distort at 0 K, unless zero-point motion prevents it. Heat can make such a structure stable, which harmonic phonons can't show.", "The sums over the modes don't count as values, since they need every mode to be real. With every imaginary mode, which is 1.3% of all, taken as a real one of the same size, the sums over the zone give a mean frequency of 321 cm⁻¹, a zero-point energy of 59.7 meV per atom, and at 298 K an entropy of 26.1 and a heat capacity of 19.6 J/(K·mol of atoms). The lowest gap in the spectrum runs from 247 to 269 cm⁻¹."]}, "run_times": {"this_property": ["Our DFT code, r²SCAN single point, 13 runs (9 atoms, 192 k-points): 39 s to 1.9 min each on 4 vCPUs (Intel Xeon), summing to 21 min.", "Our DFT code, r²SCAN single point, 34 runs (18 atoms, 96 k-points): 18 to 87 s each on 16 vCPUs, summing to 21 min.", "Our DFT code, r²SCAN DFPT permittivity and Born charges with their ground state (9 atoms, 150 k-points, 6×6×6 k-mesh for the field's response in a reduced basis, 800-point k-mesh for the sum of the electric susceptibility): 4.2 min on 16 vCPUs (Intel Xeon).", "phonopy, phonon spectrum and thermal properties from given force constants (9 atoms): 4 s on 4 vCPUs (AMD EPYC).", "phonopy, phonon density of states from given force constants (9 atoms): 3 s on 4 vCPUs (AMD EPYC).", "phonopy, phonon dispersion from given force constants (9 atoms): 2 s on 4 vCPUs (AMD EPYC).", "Together these used 8.1 vCPU-hours."]}}